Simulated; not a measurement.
{"material": "amorphous SiO₂/largely crystalline HfO₂ with an oxide layer of 75% Al and 25% V", "family": "dipole layers between amorphous silica and largely crystalline hafnia", "design": {"dopant": "V", "codopant": "Al", "share": 75}, "added_cations_1e14_per_cm2": {"Al": 5.44, "V": 1.81}, "method": "Learned potentials made this structure. NEP89 quenched the two films, and PET-MAD relaxed them, and then, with every mass set to 25 u, melted the middle of the stack at 5000 K, held it at 3200 K for 4.5 ps, cooled it to 1400 K in 9 ps and then to 100 K, and relaxed it. r²SCAN at 500 eV (PAW, Γ point, dipole correction) then relaxed it for up to 12 steps, towards 0.12 eV/Å. Atoms tagged 0 stayed where the potentials put them, and those tagged 2 moved as one body. The undoped stacks' and crystalline oxides' values were calculated beforehand in the DFT code, with the same PAW files. A threshold shift is the vacuum step of a blank, which is the same stack with a layer of HfO₂, less this stack's.", "check_against_measurements": "This method missed its check: for six elements, differences between mean shifts were 0.32 V off, where 0.25 was allowed and predicting no change gives 0.44. That supports a large change's direction, and not its size. The other quantities are unchecked. Measured with Al alone, in other stacks: +40 mV for each 10¹⁴/cm² (Suarez-Segovia et al., IEEE Electron Device Letters), and +0.12 V for 0.56 nm of its oxide (Zheng et al., IEEE Transactions on Electron Devices, 2022). No measured shift was compared for V.", "limits": "There is no silicon channel, gate metal or fixed charge, and the layer was put at the interface by hand. The potentials have no explicit long-range electrostatics. PET-MAD's energies favour large dipoles more than r²SCAN's do, so it probably exaggerates differences between layers. The slab's free faces can set its gap. The melt's height is fixed by an assumed volume for each oxide, which the added thickness mostly repeats.", "note": "This is one small glass. Its step scatters from glass to glass by 0.6 to 1.2 V, depending on the layer, so only the mean of many is a prediction. A state's shares are as the DFT code divides it among the atoms, and another division would give other shares.", "zero_of_the_shifts": "The blank only adds HfO₂ to HfO₂, which should shift nothing, yet its vacuum step lies 0.26 ± 0.05 V from that of the stack with no layer, for an unknown cause. So the zero of these shifts is unsure by about that much, and those from the blank were mostly more negative than the measured ones.", "threshold_shift_of_all_cells_V": {"mean": 0.284, "standard_error": 0.077, "cells": 127, "mean_from_the_stack_with_no_layer": 0.555}, "r2SCAN": {"vacuum_step_hafnia_less_silica_eV": -2.264, "slab_gap_eV": 2.534, "highest_filled_state_shares": {"Si": 0.04, "O": 0.95, "Hf": 0.0, "Al": 0.01, "V": 0.0}, "lowest_empty_state_shares": {"Si": 0.01, "O": 0.28, "Hf": 0.01, "Al": 0.01, "V": 0.69}, "threshold_shift_V": 0.648, "largest_force_left_eV_per_angstrom": 0.064, "dopants": {"Al": {"effective_coordination_number": 4.09, "oxygen_bond_angstrom": 1.793, "share_of_its_oxygens_on_Si": 0.41, "share_of_its_oxygens_on_Hf": 0.64}, "V": {"effective_coordination_number": 3.64, "oxygen_bond_angstrom": 1.702, "share_of_its_oxygens_on_Si": 0.62, "share_of_its_oxygens_on_Hf": 0.12}}, "Si_O_Si_bridges": 40, "oxygens_on_one_Si": 17, "O_O_bonds": 0}, "structure_from_the_learned_potentials": {"cell_angstrom": [10.5, 10.5, 28.0], "elements": "Si O Si O O O O O O Si O O O O Si Si O Si O Si O O O O Si O Si Si O O Si O O Si Si Si O O O Si O Si O O O Si Si Si Si O O O O O O O O O O O Si Si O O Si O O Si O O O O Hf O O O O O O O O O O O Hf Hf Hf O Hf O O O O O Hf Hf O O Hf O Hf O O O Hf O O O O Hf Hf O O Hf O O O O Hf Hf O O Hf Hf O O Hf O O Hf O O O Hf Hf O O O Hf O Hf O Hf O O O O O O O Al O Al Al O V O O O O O O Al Al Al V", "tags": "1110101011001010111000011000011000001001101011011110011011100010000111001111212221121112122211122121222212112221222121112112111221111221122122221111111111111111111111", "positions_angstrom": [[2.92, 9.886, 11.123], [10.023, 1.378, 10.035], [3.022, 6.579, 12.571], [9.895, 1.526, 5.939], [5.915, 3.567, 13.011], [2.95, 8.216, 5.216], [3.25, 5.017, 12.677], [3.954, 6.67, 8.641], [7.932, 1.91, 11.86], [2.069, 2.306, 15.486], [7.539, 0.433, 5.17], [5.524, 9.154, 5.142], [1.738, 7.006, 11.604], [8.316, 4.594, 7.582], [8.4, 1.595, 10.322], [4.426, 3.384, 8.464], [3.551, 2.316, 12.384], [7.292, 4.22, 8.77], [1.873, 2.44, 10.243], [0.412, 2.685, 6.482], [1.203, 8.597, 7.128], [1.874, 0.763, 8.106], [1.94, 2.366, 6.065], [7.455, 5.386, 9.875], [8.296, 5.706, 11.229], [10.326, 4.081, 5.917], [7.068, 9.426, 5.612], [8.041, 10.284, 8.211], [0.317, 2.795, 8.11], [5.666, 8.332, 9.747], [1.712, 7.759, 15.156], [9.375, 7.399, 7.162], [2.1, 6.208, 6.711], [9.219, 7.242, 5.544], [4.06, 9.236, 5.871], [2.875, 1.327, 6.916], [10.183, 0.99, 13.81], [3.12, 4.274, 8.136], [8.546, 5.795, 5.219], [7.465, 3.186, 12.818], [3.801, 9.763, 12.55], [1.636, 7.568, 5.938], [7.465, 6.971, 11.823], [5.764, 4.244, 8.111], [7.753, 2.878, 9.548], [3.372, 2.163, 10.818], [8.265, 1.59, 6.047], [4.267, 8.234, 8.916], [0.681, 6.788, 10.356], [4.474, 3.058, 10.038], [7.79, 0.131, 9.785], [0.289, 7.352, 5.012], [3.415, 0.221, 5.872], [9.851, 6.07, 10.947], [3.096, 8.761, 9.959], [9.588, 9.929, 7.876], [8.296, 4.475, 12.282], [3.653, 0.626, 10.406], [3.464, 3.234, 14.944], [7.849, 1.303, 7.626], [10.303, 8.498, 7.925], [2.657, 5.803, 8.185], [1.454, 5.884, 9.26], [7.112, 9.356, 7.244], [8.732, 4.411, 6.038], [4.313, 8.902, 7.422], [8.168, 8.371, 5.01], [0.889, 1.739, 9.167], [1.484, 10.137, 11.818], [0.112, 8.073, 9.483], [4.19, 2.051, 7.562], [7.878, 3.098, 5.546], [4.366, 9.338, 17.207], [7.672, 3.076, 18.993], [0.808, 3.092, 18.857], [2.806, 0.105, 17.582], [0.836, 4.15, 22.989], [4.374, 3.102, 18.709], [4.337, 4.15, 22.989], [0.837, 9.399, 22.989], [9.589, 1.741, 20.98], [4.355, 0.676, 19.436], [4.984, 5.381, 15.392], [7.837, 9.398, 22.988], [7.884, 9.868, 17.558], [4.314, 4.077, 16.718], [6.046, 6.909, 18.836], [4.338, 9.398, 22.989], [2.584, 6.895, 18.763], [6.088, 9.716, 21.169], [6.086, 1.743, 20.98], [9.588, 9.715, 21.168], [7.921, 2.76, 14.382], [5.862, 2.636, 16.661], [0.776, 4.393, 17.348], [2.587, 8.248, 22.56], [4.334, 6.958, 22.927], [4.198, 8.231, 18.835], [9.588, 2.999, 22.562], [6.293, 9.239, 12.266], [4.338, 5.583, 21.459], [7.84, 4.149, 22.99], [7.84, 6.957, 22.93], [4.339, 1.709, 22.936], [9.618, 7.228, 18.898], [2.587, 4.468, 21.171], [9.608, 0.516, 17.458], [7.866, 6.701, 15.241], [9.588, 4.463, 21.167], [6.088, 2.998, 22.563], [9.588, 8.248, 22.56], [0.985, 1.11, 16.153], [0.838, 6.957, 22.933], [4.339, 0.336, 21.464], [2.582, 6.994, 20.976], [4.354, 5.83, 19.335], [0.838, 1.708, 22.935], [0.77, 3.384, 15.406], [9.614, 1.776, 15.46], [0.91, 9.881, 17.467], [2.589, 1.746, 20.981], [7.858, 0.549, 19.253], [9.525, 1.989, 18.891], [2.588, 3.0, 22.564], [0.868, 0.564, 19.254], [0.781, 5.802, 19.238], [2.695, 1.768, 18.868], [6.089, 4.466, 21.171], [6.088, 6.992, 20.977], [5.958, 1.852, 18.772], [7.95, 5.787, 19.384], [0.889, 8.319, 18.849], [6.517, 5.334, 17.439], [7.839, 0.333, 21.462], [0.837, 5.585, 21.46], [7.748, 8.26, 18.848], [2.596, 5.365, 17.348], [7.838, 1.707, 22.931], [0.839, 0.336, 21.463], [2.58, 2.777, 17.031], [7.84, 5.583, 21.46], [9.591, 6.991, 20.978], [6.088, 8.248, 22.559], [2.589, 9.72, 21.172], [4.465, 7.197, 12.026], [9.304, 3.294, 17.196], [7.839, 0.67, 15.84], [4.226, 9.591, 15.16], [2.465, 1.022, 14.303], [5.83, 7.799, 16.895], [6.64, 1.836, 15.292], [9.488, 5.776, 17.36], [4.174, 3.692, 13.296], [9.388, 6.967, 15.937], [2.749, 7.234, 14.049], [5.997, 7.911, 11.48], [2.379, 8.141, 16.679], [9.516, 8.468, 16.989], [5.452, 1.17, 14.172], [1.045, 9.169, 14.695], [0.517, 6.684, 15.397], [5.942, 0.047, 17.54], [6.323, 6.357, 15.904], [8.051, 4.552, 18.013], [1.049, 10.486, 13.506], [4.075, 0.222, 13.944]]}, "structure_after_r2SCAN": {"cell_angstrom": [10.5, 10.5, 28.0], "elements": "Si O Si O O O O O O Si O O O O Si Si O Si O Si O O O O Si O Si Si O O Si O O Si Si Si O O O Si O Si O O O Si Si Si Si O O O O O O O O O O O Si Si O O Si O O Si O O O O Hf O O O O O O O O O O O Hf Hf Hf O Hf O O O O O Hf Hf O O Hf O Hf O O O Hf O O O O Hf Hf O O Hf O O O O Hf Hf O O Hf Hf O O Hf O O Hf O O O Hf Hf O O O Hf O Hf O Hf O O O O O O O Al O Al Al O V O O O O O O Al Al Al V", "tags": "1110101011001010111000011000011000001001101011011110011011100010000111001111212221121112122211122121222212112221222121112112111221111221122122221111111111111111111111", "positions_angstrom": [[2.872, 9.824, 10.977], [10.038, 1.346, 9.998], [3.067, 6.432, 12.36], [9.895, 1.526, 5.939], [5.942, 3.503, 12.807], [2.95, 8.216, 5.216], [3.242, 4.866, 12.458], [3.954, 6.67, 8.641], [7.986, 1.854, 11.804], [1.938, 2.042, 15.165], [7.539, 0.433, 5.17], [5.524, 9.154, 5.142], [1.762, 6.953, 11.501], [8.316, 4.594, 7.582], [8.426, 1.569, 10.266], [4.426, 3.384, 8.464], [3.633, 2.211, 12.367], [7.288, 4.205, 8.754], [1.87, 2.433, 10.258], [0.412, 2.685, 6.482], [1.203, 8.597, 7.128], [1.874, 0.763, 8.106], [1.94, 2.366, 6.065], [7.437, 5.368, 9.868], [8.311, 5.669, 11.195], [10.326, 4.081, 5.917], [7.068, 9.426, 5.612], [8.041, 10.284, 8.211], [0.317, 2.795, 8.11], [5.696, 8.344, 9.707], [1.666, 7.429, 14.866], [9.375, 7.399, 7.162], [2.1, 6.208, 6.711], [9.219, 7.242, 5.544], [4.06, 9.236, 5.871], [2.875, 1.327, 6.916], [10.009, 0.542, 13.535], [3.12, 4.274, 8.136], [8.546, 5.795, 5.219], [7.48, 3.135, 12.693], [3.759, 9.623, 12.382], [1.636, 7.568, 5.938], [7.514, 6.95, 11.804], [5.764, 4.244, 8.111], [7.757, 2.867, 9.534], [3.38, 2.131, 10.804], [8.265, 1.59, 6.047], [4.298, 8.217, 8.878], [0.664, 6.757, 10.294], [4.475, 3.033, 10.029], [7.784, 0.108, 9.78], [0.289, 7.352, 5.012], [3.415, 0.221, 5.872], [9.858, 6.037, 10.914], [3.079, 8.712, 9.844], [9.588, 9.929, 7.876], [8.349, 4.426, 12.234], [3.596, 0.596, 10.329], [3.377, 2.92, 14.759], [7.849, 1.303, 7.626], [10.303, 8.498, 7.925], [2.657, 5.803, 8.185], [1.413, 5.849, 9.203], [7.112, 9.356, 7.244], [8.732, 4.411, 6.038], [4.313, 8.902, 7.422], [8.168, 8.371, 5.01], [0.904, 1.74, 9.155], [1.414, 9.932, 11.639], [0.098, 8.065, 9.477], [4.19, 2.051, 7.562], [7.878, 3.098, 5.546], [4.248, 9.003, 16.974], [7.529, 2.571, 18.547], [0.686, 2.599, 18.536], [2.615, -0.324, 17.119], [0.711, 3.594, 22.508], [4.237, 2.549, 18.398], [4.213, 3.594, 22.508], [0.712, 8.843, 22.508], [9.464, 1.185, 20.499], [4.224, 0.041, 18.898], [4.867, 4.846, 14.893], [7.712, 8.842, 22.508], [7.795, 9.41, 17.062], [4.188, 3.727, 16.524], [5.905, 6.439, 18.354], [4.214, 8.843, 22.508], [2.45, 6.486, 18.298], [5.963, 9.16, 20.688], [5.961, 1.187, 20.499], [9.464, 9.16, 20.688], [7.879, 2.634, 14.257], [5.72, 2.238, 16.348], [0.66, 3.949, 17.045], [2.462, 7.692, 22.079], [4.209, 6.403, 22.446], [4.115, 7.737, 18.508], [9.464, 2.443, 22.081], [6.251, 9.136, 12.273], [4.213, 5.028, 20.978], [7.715, 3.593, 22.509], [7.715, 6.401, 22.449], [4.214, 1.153, 22.455], [9.47, 6.763, 18.419], [2.462, 3.912, 20.69], [9.486, 0.051, 16.992], [7.716, 6.301, 14.828], [9.464, 3.907, 20.686], [5.963, 2.442, 22.082], [9.464, 7.692, 22.08], [0.843, 0.883, 15.906], [0.713, 6.401, 22.452], [4.214, -0.219, 20.983], [2.457, 6.438, 20.495], [4.243, 5.266, 18.768], [0.714, 1.152, 22.454], [0.658, 3.103, 15.027], [9.494, 1.434, 15.118], [0.761, 9.431, 16.925], [2.465, 1.19, 20.5], [7.776, 0.024, 18.805], [9.423, 1.484, 18.469], [2.463, 2.444, 22.083], [0.708, 0.063, 18.811], [0.656, 5.308, 18.779], [2.511, 1.267, 18.43], [5.964, 3.91, 20.69], [5.964, 6.436, 20.496], [5.85, 1.348, 18.333], [7.832, 5.272, 18.903], [0.718, 7.847, 18.372], [6.371, 4.864, 16.954], [7.714, -0.222, 20.981], [0.712, 5.03, 20.979], [7.61, 7.763, 18.347], [2.441, 5.003, 16.887], [7.713, 1.151, 22.45], [0.714, -0.22, 20.982], [2.429, 2.476, 16.754], [7.715, 5.027, 20.979], [9.466, 6.435, 20.497], [5.963, 7.693, 22.078], [2.464, 9.164, 20.691], [4.514, 7.049, 11.848], [9.224, 2.891, 16.877], [7.717, 0.349, 15.455], [4.135, 9.624, 14.956], [2.283, 0.815, 14.007], [5.567, 7.308, 16.441], [6.578, 1.574, 14.97], [9.392, 5.359, 16.867], [4.24, 3.692, 13.291], [9.283, 6.531, 15.446], [2.834, 7.084, 13.845], [6.033, 7.846, 11.406], [2.325, 7.689, 16.39], [9.384, 8.028, 16.503], [5.508, 0.98, 13.744], [1.035, 8.939, 14.627], [0.428, 6.4, 14.885], [5.898, -0.406, 17.103], [6.158, 5.914, 15.422], [7.902, 4.056, 17.56], [0.975, 10.195, 13.31], [4.024, 0.193, 13.681]]}, "run_times": ["melt and quench of 2 cells with the learned potential PET-MAD, 64 runs (166 atoms): 2,394 to 5,449 s each on 4 vCPUs (AMD EPYC, Intel Xeon).", "r²SCAN relaxation, 128 runs (166 atoms): 111 to 646 s each on 16 vCPUs (AMD EPYC, Intel Xeon).", "HSE06 single point, 4 runs (166 atoms): 408 to 1,117 s each on 16 vCPUs (AMD EPYC, Intel Xeon)."]}